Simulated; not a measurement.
{"formula": "As4Se2S3", "space_group": "C2/c", "property": "pair of antisites", "of": {"defect": "S and Se on each other's sites", "charge": 0}, "method": {"name": "r²SCAN+rVV10 supercell, relaxed in a fixed cell", "program": "dft", "known_error": "It wasn't checked against measurement; in our tests larger cells changed it by up to 0.52 eV, and may change it by more where the two atoms aren't neighbours or leave their sites."}, "notes": ["Only the neutral defect was calculated, though in a crystal with a gap a charged one may cost less.", "An element's sites are numbered in the order in which the structure lists them."], "caution": "The crystal's structure or ground state is in some doubt; see the notes after the results.", "structure": {"cell": {"a": 9.996, "b": 11.161, "c": 8.758, "beta": 109.2}, "sites": [["As", "8f", 0.1029, 0.0693, 0.1504], ["As", "8f", 0.1064, 0.4435, 0.4834], ["Se", "8f", 0.1782, 0.3725, 0.9019], ["S", "4e", 0, 0.3389, 0.25], ["S", "8f", 0.0788, 0.1266, 0.5742]], "relaxed_in": "r²SCAN+rVV10", "starting_structure": "a calculated one from the Alexandria database"}, "values": {"energy_to_exchange_two_nearby_atoms_eV": null}, "ground_state": {"method": "r²SCAN+rVV10", "program": "dft", "energy_above_hull_meV_per_atom": 93, "magnetic_order": "none"}, "notes_on_the_results": {"notes": ["Its energy isn't settled. Of the 41 atoms over 5.0 Å away, it moves 11 by more than the 0.5 Å that is allowed. The largest such move is Se's 1.35 Å, so the supercell may be too small for it, or the crystal unstable. The crystal itself has a lower form, into which the defect lets it relax. With both atoms back on their own sites, the supercell of 72 atoms relaxes to 4 meV per atom under the crystal, or 0.26 eV in all. There Se has moved furthest, by 1.35 Å, and to within 0.1 Å the space group is P1. In a supercell of 72 atoms that repeats every 11.2 Å, the calculation gave −0.08 eV for the exchange of S2–Se (3.81 Å). The swap is set against the supercell relaxed without it, which lies 0.26 eV under the undistorted crystal. A lone swap's energy in this crystal may be very different, so nothing here counts as a value. A learned potential (PET-OMat) gave DFT its first guess.", "The remaining notes are on the crystal's structure and ground state.", "At its size, the gap in r²SCAN+rVV10 is typically 20 to 40% too narrow, by our tests, and can be under half the real one."]}, "run_times": {"this_property": ["The learned potential PET-OMat, relaxations of a supercell with an antisite pair (72 atoms, 6 defect positions): 4.0 min on 16 vCPUs (AMD EPYC).", "r²SCAN+rVV10 relaxation in a fixed cell, 12 runs (72 atoms, 9 k-points): from 2.9 min (13 steps) to 5.7 min (21 steps) on 16 vCPUs (AMD EPYC), summing to 48 min.", "r²SCAN+rVV10 single point, 32 runs: from 29 s (18 atoms, 120 k-points) to 2.0 min (72 atoms, 9 k-points, spin-polarised) on 16 vCPUs (AMD EPYC), summing to 49 min.", "r²SCAN+rVV10 single point (18 atoms, 36 k-points): 19 s on 4 vCPUs (AMD EPYC).", "Together these used 27 vCPU-hours.", "Its runs, timed or not, include those on the perfect crystal."]}}